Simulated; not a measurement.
{"formula": "ScPt2Al2", "space_group": "P2_1/m", "property": "plasma frequency and Fermi velocity", "method": {"name": "r²SCAN", "program": "The DFT code and BoltzTraP2 26.3.1", "known_error": "In our tests on 28 metals, its plasma frequencies missed the measured ones by 13% in the median and were mostly too high, most of all in the magnets Fe and FeSn, at 1.7 and 2.6 times the measured."}, "notes": ["BoltzTraP2 interpolated the bands from 884 irreducible k-points. The sums over the Fermi surface are at 300 K, without spin–orbit coupling. The plasma frequency is Drude's, unscreened. All electrons are taken to have one mean free path λ, which isn't calculated. Correlations that make electrons heavier are left out."], "values": {"plasma_frequency_eV": 3.14, "rms_fermi_velocity_1e5_m_per_s": 4.81, "resistivity_times_mean_free_path_1e-16_ohm_m2": 25.9, "lowest_plasma_frequency_eV": 1.91, "highest_plasma_frequency_eV": 4.1, "resistivity_times_mean_free_path_along_best_axis_1e-16_ohm_m2": 15.4, "resistivity_times_mean_free_path_along_worst_axis_1e-16_ohm_m2": 55.3}, "structure": {"cell": {"a": 4.851, "b": 4.436, "c": 8.236, "beta": 103.08}, "sites": [["Sc", "2e", 0.1707, 0.25, 0.2733], ["Pt", "2e", 0.1198, 0.25, 0.9121], ["Pt", "2e", 0.6908, 0.25, 0.5217], ["Al", "2e", 0.2361, 0.25, 0.634], ["Al", "2e", 0.6442, 0.25, 0.9773]], "relaxed_in": "r²SCAN", "starting_structure": "a calculated one from the Alexandria database"}, "ground_state": {"method": "r²SCAN", "program": "dft", "energy_above_hull_meV_per_atom": 82, "magnetic_order": "none"}, "notes_on_the_results": {"notes": ["The plasma frequency is 4.10 eV along b, 3.01 at 4° from a and 1.91 at 4° from the normal to the ab plane, with a root mean square of 3.14. On their own k-mesh, these sums have 0.28 states per eV and atom at the Fermi level.", "The resistivity times λ is 15.4 × 10⁻¹⁶ Ω m² along b, 30.6 along a and 55.3 normal to the ab plane, with a harmonic mean of 25.9."]}, "run_times": {"this_property": ["r²SCAN single point with band energies, 5 runs (10 atoms, 270 k-points): from 12 s (bands at 320 k-points) to 21 s (bands at 884 k-points) on 16 vCPUs (AMD EPYC), summing to 76 s.", "BoltzTraP2, band interpolation and Boltzmann transport, 3 runs (10 atoms): from 3 s (5 bands, 140 irreducible k-points) to 4 s (6 bands, 884 irreducible k-points) on 4 vCPUs (AMD EPYC), summing to 11 s.", "Together these used 21 vCPU-minutes."]}}